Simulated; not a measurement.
{"formula": "Si2ON2", "space_group": "Cmc2_1", "property": "relaxed structure and ground state", "method": {"name": "r²SCAN+rVV10", "program": "dft", "in_general": "The crystal is relaxed with density functional theory in a plane-wave PAW code, using r²SCAN+rVV10, with spin. That is r²SCAN, a meta-GGA functional, with the nonlocal rVV10 term for dispersion forces. DFT starts from a learned potential's guess (PET-MAD or PET-OMat) where that lies near the starting structure, and from the starting structure too where the guess goes far. A few collinear magnetic orders are tried wherever a moment survives, and the relaxation keeps the starting symmetry unless such an order lowers it. All this is at 0 K, for perfectly ordered crystals, without zero-point energy, spin–orbit coupling or a Hubbard U."}, "structure": {"cell": {"a": 8.868, "b": 5.482, "c": 4.845}, "sites": [["Si", "8b", 0.1762, 0.1518, 0], ["O", "4a", 0, 0.2166, 0.0548], ["N", "8b", 0.2163, 0.1248, 0.6541]], "relaxed_in": "r²SCAN+rVV10", "starting_structure": "a measured one from the Crystallography Open Database", "before_relaxation": {"space_group": "Cmc2_1", "cell": {"a": 8.872, "b": 5.492, "c": 4.849}, "sites": [["Si", "8b", 0.1768, 0.1511, 0], ["O", "4a", 0, 0.2127, 0.0515], ["N", "8b", 0.219, 0.1229, 0.6548]]}}, "values": {"volume_Å3_per_atom": 11.78, "density_g_per_cm3": 2.83, "formation_energy_eV_per_atom": -1.873, "cohesive_energy_eV_per_atom": 6.29, "band_gap_eV": 5.58, "least_direct_gap_eV": 5.58, "magnetic_order": "none"}, "measured": ["Measured at an unlisted temperature: a = 8.872 Å, b = 5.492 Å and c = 4.849 Å (Sjöberg et al., Acta Crystallographica C, 1991; COD 2000185). The relaxed volume is 0.3% smaller. In the measured cell, the relaxed fractional coordinates put every atom within 0.03 Å of its measured place."], "notes_on_the_results": {"notes": ["Relaxed Si₂ON₂: space group Cmc2_1, 10 atoms in the primitive cell, 11.78 Å³ per atom, 2.83 g/cm³", "Neighbours: Si has 1 O at 1.62 Å and 3 N (2 at 1.72 and 1 at 1.73 Å) [SiON₃ tetrahedron]. O has 2 Si at 1.62 Å (148° apart). N has 3 Si (2 at 1.72 and 1 at 1.73 Å). The shortest Si–Si distance is 2.94 Å.", "Formation energy: −1.873 eV per atom, from Si (space group Fd-3m), O₂ molecules and N₂ molecules.", "Magnetism: no moments survive from a start with parallel spins.", "Band gap (r²SCAN+rVV10): 5.58 eV, direct, at Γ."]}, "run_times": {"this_calculation": ["r²SCAN+rVV10 single point, 2 runs (10 atoms): 5 s (72 k-points, spin-polarised) and 12 s (360 k-points) on 4 vCPUs (Intel Xeon).", "r²SCAN+rVV10 relaxation (10 atoms, 72 k-points, 6 steps): 5 s on 4 vCPUs (AMD EPYC 9R45).", "r²SCAN+rVV10 single point with band energies, 2 runs (10 atoms, 96 k-points): 4 s (bands at 4 k-points) and 19 s (bands at 100 k-points) on 4 vCPUs.", "Together these used 3.0 vCPU-minutes."]}}